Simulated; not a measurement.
{"series": "TaCl4* → TaCl3* + Cl*, on the clean faces of conductors", "what_changes": "the face", "about": "These values are gathered from the members' own records, and the series may have further members that aren't given here. A pair of members is compared in the methods that have both. The methods disagree on it if two put it in opposite orders, each by more than any stated margin, and it's otherwise too close to tell if one is within that margin. Signs are counted likewise. A percentage is null where the mean size is within the margin. Agreement between methods doesn't show that they're right.", "quantities": [{"quantity": "the reaction's energy, in eV", "methods_and_checks": ["Plane-wave PAW DFT. rev-vdW-DF2 made the structures and vibrations, from starts that learned potentials proposed, and r²SCAN+rVV10, optB88-vdW and RPBE are single points on those structures. optB88-vdW is close kin to rev-vdW-DF2, so their agreement shows little, and RPBE has no dispersion, so it binds large fragments too weakly. A star marks what is adsorbed. Each fragment is alone in its cell on a clean face, where a film that grows is crowded and rough. Energies are electronic, with no zero-point energy unless they say so. Against 9 binding energies of H, O and small molecules on Ru, Rh and Ir, derived from measurements, the mean absolute error was 0.33 eV (29% of the mean size) in rev-vdW-DF2, 0.49 (43%) in r²SCAN+rVV10, 0.33 (29%) in optB88-vdW and 0.29 (25%) in RPBE. In rev-vdW-DF2, all of them were too strong. RPBE's error is mostly that of NH₃ and two alkanes, which it binds too weakly or not at all. In rev-vdW-DF2, 7 differences between them of over 0.2 eV (0.61 on average) were 25% off, and 100% had the right sign. So rev-vdW-DF2 missed our pass mark (0.2 eV and 25%, with differences under 50% off and 85% right in sign). Trends between faces are barely tested. No measured case had a halogen, a precursor or a large ligand, or was on Mo or a compound. In all 26 whole reactions that were checked against tabulated enthalpies (of metal halides, carbonyls and RuO₄), all four methods put the way from the gaseous precursor to the film too far uphill, by a mean 1.6 to 1.9 eV a molecule (47% to 57% of the mean size). Their spread doesn't show this error, and how it's shared among the steps is unknown."], "members": [{"member": "Al₃Ta(110)", "note": "TaCl4* had the program's warning on its electronic state: unconfirmed state.", "rev-vdW-DF2": 0.11, "r²SCAN+rVV10": 0.26, "optB88-vdW": 0.09, "RPBE": -0.04}, {"member": "TaSi₂(10-12)", "note": "TaCl3* moves distant atoms of the slab by up to 0.94 Å, so its energy may include a change of the face itself.", "rev-vdW-DF2": -0.72, "r²SCAN+rVV10": -0.99, "optB88-vdW": -0.76, "RPBE": -0.76}, {"member": "ε-TaN(10-11)", "rev-vdW-DF2": -0.67, "r²SCAN+rVV10": -0.73, "optB88-vdW": -0.72, "RPBE": -0.79}], "agreement": {"margin": 0.05, "all methods but RPBE": {"on_each_member's_sign": {"agree": 3, "disagree": 0}, "on_each_pair's_order": {"agree": 2, "disagree": 0, "too_close_to_tell": 1}}, "all methods": {"on_each_member's_sign": {"agree": 2, "disagree": 0, "too_close_to_tell": 1}, "on_each_pair's_order": {"agree": 2, "disagree": 0, "too_close_to_tell": 1}}, "r²SCAN+rVV10 against rev-vdW-DF2": {"on_each_member's_sign": {"agree": 3, "disagree": 0}, "on_each_pair's_order": {"agree": 2, "disagree": 0, "too_close_to_tell": 1}, "mean_difference": -0.06, "mean_absolute_difference_as_percent_of_the_mean_size": 32.0, "mean_absolute_difference_in_changes_between_members_as_percent_of_their_mean_size": 50.6}, "optB88-vdW against rev-vdW-DF2": {"on_each_member's_sign": {"agree": 3, "disagree": 0}, "on_each_pair's_order": {"agree": 2, "disagree": 0, "too_close_to_tell": 1}, "mean_difference": -0.0367, "mean_absolute_difference_as_percent_of_the_mean_size": 7.3, "mean_absolute_difference_in_changes_between_members_as_percent_of_their_mean_size": 3.6}, "RPBE against rev-vdW-DF2": {"on_each_member's_sign": {"agree": 2, "disagree": 0, "too_close_to_tell": 1}, "on_each_pair's_order": {"agree": 2, "disagree": 0, "too_close_to_tell": 1}, "mean_difference": -0.103, "mean_absolute_difference_as_percent_of_the_mean_size": 20.7, "mean_absolute_difference_in_changes_between_members_as_percent_of_their_mean_size": 13.3}}}, {"quantity": "the barrier, as the rise from the reactants to the highest of them, the top and the products, in eV", "methods_and_checks": ["Plane-wave PAW DFT. rev-vdW-DF2 made the structures and vibrations, from starts that learned potentials proposed, and r²SCAN+rVV10, optB88-vdW and RPBE are single points on those structures. optB88-vdW is close kin to rev-vdW-DF2, so their agreement shows little, and RPBE has no dispersion, so it binds large fragments too weakly. A star marks what is adsorbed. Each fragment is alone in its cell on a clean face, where a film that grows is crowded and rough. Energies are electronic, with no zero-point energy unless they say so. Against 15 barriers of small molecules on Ru, Rh, Ir and NiAl, derived from measurements (three are those of functionals that match molecular beams, one of them RPBE), the mean absolute error was 0.41 eV (46% of the mean size) in rev-vdW-DF2, 0.50 (55%) in r²SCAN+rVV10, 0.35 (39%) in optB88-vdW and 0.16 (18%) in RPBE. On average rev-vdW-DF2 put the 7 from the gas 0.56 eV (77%) too low, the 5 splittings on the surface 0.29 eV (31%) too low and the 3 recombinations 0.28 eV (22%) too high. In rev-vdW-DF2, 29 differences between them of over 0.2 eV (0.87 on average) were 58% off, and 86% had the right sign. So rev-vdW-DF2 missed our pass mark (0.2 eV and 25%, with differences under 50% off and 85% right in sign). RPBE met it. Trends between faces are barely tested. No measured case had a halogen, a precursor or a large ligand, or was on Mo or a silicide. In all 26 whole reactions that were checked against tabulated enthalpies (of metal halides, carbonyls and RuO₄), all four methods put the way from the gaseous precursor to the film too far uphill, by a mean 1.6 to 1.9 eV a molecule (47% to 57% of the mean size). Their spread doesn't show this error, and how it's shared among the steps is unknown."], "members": [{"member": "Al₃Ta(110)", "note": "TaCl4* had the program's warning on its electronic state: unconfirmed state.", "rev-vdW-DF2": 0.53, "r²SCAN+rVV10": 0.66, "optB88-vdW": 0.52, "RPBE": 0.47}, {"member": "TaSi₂(10-12)", "note": "TaCl3* moves distant atoms of the slab by up to 0.94 Å, so its energy may include a change of the face itself.", "rev-vdW-DF2": 0.01, "r²SCAN+rVV10": 0.01, "optB88-vdW": 0.0, "RPBE": 0.0}, {"member": "ε-TaN(10-11)", "rev-vdW-DF2": 0.19, "r²SCAN+rVV10": 0.22, "optB88-vdW": 0.19, "RPBE": 0.17}], "agreement": {"margin": 0.05, "all methods but RPBE": {"on_each_member's_sign": {"agree": 2, "disagree": 0, "too_close_to_tell": 1}, "on_each_pair's_order": {"agree": 3, "disagree": 0}}, "all methods": {"on_each_member's_sign": {"agree": 2, "disagree": 0, "too_close_to_tell": 1}, "on_each_pair's_order": {"agree": 3, "disagree": 0}}, "r²SCAN+rVV10 against rev-vdW-DF2": {"on_each_member's_sign": {"agree": 2, "disagree": 0, "too_close_to_tell": 1}, "on_each_pair's_order": {"agree": 3, "disagree": 0}, "mean_difference": 0.0533, "mean_absolute_difference_as_percent_of_the_mean_size": 21.9, "mean_absolute_difference_in_changes_between_members_as_percent_of_their_mean_size": 25.0}, "optB88-vdW against rev-vdW-DF2": {"on_each_member's_sign": {"agree": 2, "disagree": 0, "too_close_to_tell": 1}, "on_each_pair's_order": {"agree": 3, "disagree": 0}, "mean_difference": -0.00667, "mean_absolute_difference_as_percent_of_the_mean_size": 2.7, "mean_absolute_difference_in_changes_between_members_as_percent_of_their_mean_size": 1.9}, "RPBE against rev-vdW-DF2": {"on_each_member's_sign": {"agree": 2, "disagree": 0, "too_close_to_tell": 1}, "on_each_pair's_order": {"agree": 3, "disagree": 0}, "mean_difference": -0.03, "mean_absolute_difference_as_percent_of_the_mean_size": 12.3, "mean_absolute_difference_in_changes_between_members_as_percent_of_their_mean_size": 9.6}}}]}